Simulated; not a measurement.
{"formula": "KLaSi(CN2)4", "space_group": "P2_12_12", "property": "Pockels effect", "method": {"name": "r²SCAN perturbation theory for χ⁽²⁾, the Raman tensors, the Born charges and the vibrations at Γ, in a clamped cell at 0 K and at low optical frequency", "program": "The DFT code, with our own scripts for combining those by Veithen, Gonze and Ghosez's formula", "known_error": "In our tests on ten bulk crystals with gaps over 1.5 eV in r²SCAN, a main entry was typically 16% from the measured one and 0.6 to 1.3 times it, but three or four times off against films of AlN and GaN, and other entries were rougher."}, "notes": ["r is in Voigt's notation, with x, y and z along a, b and c. Symmetry gives the entries that aren't listed, and all change sign in the inverted crystal.", "Each largest value is over all polarisations of the light and directions of the field. The field's sense, which isn't given, is the one that makes r positive, and its parts' signs follow that.", "A field E changes the refractive index n by −n³rE/2.", "The CN groups are held in one orientation here. In a real crystal such groups often turn or are disordered, which can average their share of the effect away.", "The remaining notes are on the crystal's structure and ground state.", "The gap in r²SCAN is typically 20 to 30% too narrow, by our tests."], "values": {"largest_r_pm_per_V": 1.17, "largest_n3r_pm_per_V": 6.23, "largest_n3r_over_the_permittivity_along_the_field_pm_per_V": 0.95, "of_the_largest_r": {"light_polarised": "at θ = 50° from z and φ = 49° from x", "field": "at θ = 65° from z and φ = 40° from x", "electrons_part_pm_per_V": 0.58, "ions_part_pm_per_V": 0.59, "clamped_permittivity_along_the_field": 7.18, "vibrations_that_give_most": [{"frequency_cm-1": 198, "part_pm_per_V": 0.7, "kinetic_energy": "68% on N and 19% on La"}, {"frequency_cm-1": 237, "part_pm_per_V": -0.5, "kinetic_energy": "75% on N and 15% on C"}]}, "of_the_largest_n3r": {"light_polarised": "at θ = 57° from z and φ = 63° from x", "field": "at θ = 65° from z and φ = 26° from x", "refractive_index": 1.779, "r_pm_per_V": 1.11, "electrons_part_pm_per_V": 0.51, "ions_part_pm_per_V": 0.6, "vibrations_that_give_most": [{"frequency_cm-1": 237, "part_pm_per_V": -0.65, "kinetic_energy": "75% on N and 15% on C"}, {"frequency_cm-1": 179, "part_pm_per_V": 0.61, "kinetic_energy": "64% on N and 18% on La"}]}, "of_the_largest_n3r_over_the_permittivity": {"light_polarised": "at θ = 60° from z and φ = 62° from x", "field": "at θ = 53° from z and φ = 17° from x", "refractive_index": 1.791, "r_pm_per_V": 1.06, "electrons_part_pm_per_V": 0.49, "ions_part_pm_per_V": 0.57, "clamped_permittivity_along_the_field": 6.39, "vibrations_that_give_most": [{"frequency_cm-1": 237, "part_pm_per_V": -0.57, "kinetic_energy": "75% on N and 15% on C"}, {"frequency_cm-1": 179, "part_pm_per_V": 0.54, "kinetic_energy": "64% on N and 18% on La"}]}, "r_pm_per_V": {"r41": 1.1, "r52": 1.04, "r63": 0.84}, "electrons_parts_pm_per_V": {"r41": 0.46, "r52": 0.62, "r63": 0.42}, "ions_parts_pm_per_V": {"r41": 0.64, "r52": 0.42, "r63": 0.42}, "refractive_indices_for_light_polarised": {"along a": 1.682, "along b": 1.939, "along c": 1.599}}, "structure": {"cell": {"a": 7.581, "b": 9.511, "c": 6.901}, "sites": [["K", "2a", 0, 0, 0.0812], ["La", "2b", 0, 0.5, 0.7409], ["Si", "2b", 0, 0.5, 0.2473], ["C", "4c", 0.1709, 0.2707, 0.3643], ["C", "4c", 0.2141, 0.7, 0.1258], ["N", "4c", 0.0999, 0.3873, 0.4059], ["N", "4c", 0.1365, 0.5858, 0.0873], ["N", "4c", 0.2106, 0.3073, 0.8462], ["N", "4c", 0.2364, 0.1604, 0.3291]], "relaxed_in": "r²SCAN", "starting_structure": "a calculated one from the Materials Project"}, "ground_state": {"method": "r²SCAN", "program": "dft", "energy_above_hull_meV_per_atom": 27, "magnetic_order": "none"}, "notes_on_the_results": {"notes": ["The electrons' response keeps r²SCAN's own gap, which is about 4.3 eV on its k-mesh, though a mesh can miss the band edges. The cell is clamped, as above its acoustic resonances, so the part that a piezoelectric strain adds is left out.", "An assumed error of 0.06 eV/Å² in the force constants could change the largest r by about 0.15 pm/V.", "An assumed error of 0.06 eV/Å² in the force constants could change the r in the largest n³r by about 0.14 pm/V.", "An assumed error of 0.06 eV/Å² in the force constants could change the r in the largest n³r over the permittivity by about 0.15 pm/V."]}, "run_times": {"this_property": ["r²SCAN DFPT Raman tensors and χ⁽²⁾ with their ground state (30 atoms, 12 k-points, 18-point k-mesh for the density and further k-points of its own for the field's response): 2.1 min on 16 vCPUs (AMD EPYC).", "r²SCAN DFPT Γ-point phonons, permittivity and Born charges with their ground state (30 atoms, 24 k-points, further k-points of its own for the field's response): 86 s on 16 vCPUs (AMD EPYC).", "Together these used 57 vCPU-minutes."]}}